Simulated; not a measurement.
{"formula": "NaCrCl4", "space_group": "C2/c", "property": "magnetic ground state among collinear orders", "method": {"name": "r²SCAN+U+rVV10 (U = 1 eV on Cr)", "program": "dft", "known_error": "On oxides and halides with a U in our tests, it told rightly whether a magnet has a net moment or is an antiferromagnet in 158 of 184, missed measured ordered moments by 0.3 μB on average, and gave an order to 10 of 11 that really have none. Its competing phases and elements may have used any of our builds. Put on one zero, their energies agreed within 0.13 meV per atom in nine of ten, but about one magnetic run in fifty ended in another state."}, "notes": ["The moments are spins alone, and a site's is that within a sphere whose radius is about 0.4 of its atom's shortest bond.", "A label such as Cl1 counts that element's sites, in the structure's order.", "In our tests on five chlorides and bromides, the gap in r²SCAN with a U was up to 1.5 eV too narrow."], "caution": "Some of these results are doubtful; see the notes after them.", "values": {"magnetic_order": "ferromagnetic", "kind_of_order_is_decided_in_this_method": false, "net_moment_μB_per_formula_unit": 3.0, "magnetisation_T": 0.25, "site_moments_μB": {"Cr": 2.71, "Cl1": -0.03}, "list_of_orders": [{"order": "spins opposed in none of the Cr–Cr pairs at 3.54 Å, all at 6.45 Å and half at 6.64 Å", "energy_meV_per_magnetic_atom": -0.2}, {"order": "parallel spins", "energy_meV_per_magnetic_atom": 0}, {"order": "spins opposed in none of the Cr–Cr pairs at 3.54 Å, none at 6.45 Å and all at 6.64 Å", "energy_meV_per_magnetic_atom": 0.2}, {"order": "spins opposed in 1/4 of the Cr–Cr pairs at 3.54 Å, 3/4 at 6.45 Å and 3/4 at 6.64 Å", "energy_meV_per_magnetic_atom": 2.8}, {"order": "spins opposed in all of the Cr–Cr pairs at 3.54 Å, none at 6.45 Å and half at 6.64 Å", "energy_meV_per_magnetic_atom": 11.4}]}, "structure": {"cell": {"a": 7.078, "b": 15.073, "c": 6.087, "beta": 119.2}, "sites": [["Na", "4e", 0, 0.203, 0.25], ["Cr", "4e", 0, 0.9401, 0.25], ["Cl", "8f", 0.2136, 0.0524, 0.1951], ["Cl", "8f", 0.2304, 0.167, 0.743]], "relaxed_in": "r²SCAN+U+rVV10 (U = 1 eV on Cr)", "starting_structure": "a calculated one from the Alexandria database"}, "ground_state": {"method": "r²SCAN+U+rVV10", "program": "dft", "energy_above_hull_meV_per_atom": 52}, "notes_on_the_results": {"notes": ["By their coarse meshes of k-points, the list's energies can be several meV off.", "The magnetic order is undecided, since the lowest states are too close to rank with confidence. One of them has opposed spins and no net moment, and the values are for another.", "No state is clearly lower than this one, of those found from 16 collinear starts. The list's distances and energies, per Cr, are from rougher runs with fewer k-points, on the structure relaxed from parallel spins. With the full k-points, and relaxed only where that promised a gain, the best other state lies 0.2 meV per Cr lower. That is so slight that parallel spins are shown by convention. The gap depends on the order: in r²SCAN+U+rVV10 and on the same k-points, another state, with opposed spins and no net moment, has a gap that is 0.09 eV wider. The list leaves out further states, from +5.8 up."]}}